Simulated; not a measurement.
{"formula": "Mg6Au5As", "space_group": "Immm", "property": "relaxed structure and formation energy", "method": {"name": "r²SCAN", "program": "dft", "known_error": "On alloys and other crystals with few anions or none in our tests, it missed measured formation enthalpies by 0.05 eV per atom and volumes by 1.5% on average. Its competing phases and elements may have used any of our builds. Put on one zero, their energies agreed within 0.13 meV per atom in nine of ten, but about one magnetic run in fifty ended in another state."}, "notes": ["A learned potential took the relaxation's first steps, and DFT finished it. No distortion of lower symmetry was looked for, except any that an order of spins or orbitals brings, so the crystal may be unstable against one.", "The values with spin–orbit coupling rest on a further run, with no atom moved. All the others leave it out.", "The hull is built from a list of measured and predicted phases of these elements, in the same method. Most of those were relaxed by a learned potential and then loosely by DFT, which in a few left the potential's cell as it was.", "In our tests the cohesive energies of 22 transition metals missed by 0.4 eV per atom on average, and a compound carries its elements' errors in proportion.", "The states at the Fermi level are averaged over about 0.1 eV.", "A label such as Mg1 counts that element's sites, in the structure's order.", "The formation energy is relative to hcp Mg, fcc Au and black As (not its usual form).", "Our list of phases has no other structure of this formula, so none was compared."], "structure": {"cell": {"a": 4.634, "b": 6.563, "c": 14.024}, "sites": [["Mg", "4g", 0, 0.2497, 0], ["Mg", "8l", 0, 0.2484, 0.3331], ["Au", "2b", 0, 0.5, 0.5], ["Au", "4i", 0, 0, 0.1629], ["Au", "4j", 0.5, 0, 0.3254], ["As", "2c", 0.5, 0.5, 0]], "relaxed_in": "r²SCAN", "before_relaxation": {"source": "a calculated one from the Alexandria database", "space_group": "Immm", "cell": {"a": 4.676, "b": 6.615, "c": 14.191}, "sites": [["Mg", "4g", 0, 0.2489, 0], ["Mg", "8l", 0, 0.2495, 0.3325], ["Au", "2b", 0, 0.5, 0.5], ["Au", "4i", 0, 0, 0.1635], ["Au", "4j", 0.5, 0, 0.3281], ["As", "2c", 0.5, 0.5, 0]]}}, "values": {"formation_energy_eV_per_atom": -0.552, "energy_above_hull_meV_per_atom": 80, "cohesive_energy_eV_per_atom": 3.07, "band_gap_eV": 0.0, "states_at_fermi_level_per_eV_per_atom": 0.32, "unenhanced_sommerfeld_coefficient_mJ_per_K2_per_mol_of_atoms": 0.75, "density_g_per_cm3": 9.39, "volume_Å3_per_atom": 17.77, "magnetic_order": "none", "formation_energy_with_spin_orbit_eV_per_atom": -0.558, "band_gap_with_spin_orbit_eV": 0.0, "states_at_fermi_level_with_spin_orbit_per_eV_per_atom": 0.32, "dimensions_of_bonding": 3, "is_polar": false, "nearest_neighbours_Å": {"Mg–Au": 2.77, "Mg–As": 2.84}, "neighbours": {"Mg1": "6 Au (2 at 2.81, 2 at 2.84 and 2 at 2.95 Å), 2 As at 2.84 Å and 6 Mg (1 at 3.28 and 5 at 3.29 Å)", "Mg2": "7 Au at 2.77 to 2.89 Å, 1 As at 2.85 Å and 6 Mg (1 at 3.26, 4 at 3.29 and 1 at 3.30 Å)", "Au1": "8 Mg (4 at 2.84 and 4 at 2.86 Å), 4 Au at 3.25 Å and 2 As at 3.28 Å", "Au2": "8 Mg (2 at 2.81, 4 at 2.85 and 2 at 2.89 Å) and 6 Au (4 at 3.25 and 2 at 3.29 Å)", "Au3": "8 Mg (2 at 2.77, 4 at 2.84 and 2 at 2.95 Å), 4 Au (2 at 3.25 and 2 at 3.29 Å) and 2 As at 3.37 Å", "As": "8 Mg (4 at 2.84 and 4 at 2.85 Å) and 6 Au (2 at 3.28 and 4 at 3.37 Å)"}, "lowest_mixture_of_other_formulas": [{"formula": "MgAu", "space_group": "Pm-3m", "share_of_atoms": 0.583, "formation_energy_eV_per_atom": -0.61, "structure_is_from": "the Materials Project"}, {"formula": "Mg3As2", "space_group": "Ia-3", "share_of_atoms": 0.208, "formation_energy_eV_per_atom": -0.794, "structure_is_from": "the Materials Project"}, {"formula": "Mg2Au3", "space_group": "I4/mmm", "share_of_atoms": 0.208, "formation_energy_eV_per_atom": -0.533, "structure_is_from": "Alexandria"}], "energy_above_that_mixture_meV_per_atom": 80}, "notes_on_the_results": {"notes": ["No lower state came from starting with parallel spins."]}, "run_times": {"relaxation_and_ground_state": ["The learned potential PET-MAD, first guess at the structure, which DFT may not use (12 atoms): 8 s on 4 vCPUs (AMD EPYC).", "r²SCAN single point, 4 runs (12 atoms): from 7 s (144 k-points, light settings) to 11 s (144 k-points, spin-polarised, light settings) on 4 vCPUs (AMD EPYC), summing to 36 s.", "r²SCAN single point (12 atoms, 432 k-points): 10 s on 16 vCPUs (Intel Xeon).", "r²SCAN relaxation, 2 runs (12 atoms): 10 s (200 k-points, 4 steps) and 33 s (432 k-points, 5 steps) on 16 vCPUs (Intel Xeon).", "r²SCAN single point with band energies (12 atoms, 192 k-points, bands at 175 k-points): 16 s on 16 vCPUs (Intel Xeon).", "r²SCAN single point with density of states (12 atoms, 135 k-points, 1,080-point k-mesh for the density of states): 9 s on 16 vCPUs (Intel Xeon).", "r²SCAN+SOC single point with density of states (12 atoms, 135 k-points, 1,080-point k-mesh for the density of states): 51 s on 16 vCPUs (Intel Xeon).", "Together these used 37 vCPU-minutes."]}}